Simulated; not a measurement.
{"formula": "CaSn2O4", "space_group": "Imma", "property": "phonon spectrum", "method": {"name": "harmonic phonons by finite displacements in r²SCAN", "program": "Our DFT code for the forces and phonopy 4.13 for the interpolation, with our own scripts for the force constants and sums", "known_error": "In our tests of r²SCAN, 11 of 136 crystals with a measured structure had an imaginary mode, and in 7 crystals whose lowest mode was at 20i to 73i cm⁻¹, VASP's lay within 9 cm⁻¹ of it."}, "notes": ["The force constants are from frozen waves at 5 distinct wavevectors, on a superlattice that is at least 12 Å across.", "The LO–TO splitting is from Born charges and ε∞ found by perturbation theory in our DFT code with r²SCAN.", "The optical frequencies at Γ are without the shift of the longitudinal modes.", "The zone's boundary is listed only where a wave doubles the cell.", "The dispersion's lines are in the reciprocal axes of the conventional cell, and run from Γ up to the wave that doubles the primitive cell. A point with * is interpolated, which is least sure for the lowest branches, and can make a real mode imaginary. At ζ = 0 the longitudinal modes have their shift for that direction.", "A negative frequency is an imaginary one.", "Wavevectors q are in the reciprocal axes of the conventional cell.", "The values leave out spin–orbit coupling.", "The remaining notes are on the crystal's structure and ground state.", "The gap in r²SCAN is typically 20 to 30% too narrow, by our tests."], "caution": "Some of these results are doubtful; see the notes after them.", "structure": {"cell": {"a": 6.241, "b": 7.549, "c": 9.138}, "sites": [["Ca", "4a", 0, 0, 0], ["Sn", "4c", 0.25, 0.25, 0.25], ["Sn", "4e", 0, 0.25, 0.6297], ["O", "8h", 0, 0.0687, 0.2475], ["O", "8i", 0.2452, 0.25, 0.0195]], "relaxed_in": "r²SCAN", "starting_structure": "a calculated one from the Alexandria database"}, "values": {"has_imaginary_modes": true, "most_imaginary_frequency_cm-1": -78, "most_imaginary_at": "q = (0, 0, 1)", "highest_frequency_cm-1": 642, "optical_frequencies_at_gamma_cm-1": [85, 92, 99, 111, 114, 116, 129, 136, 146, 178, 195, 219, 237, 255, 263, 266, 268, 274, 313, 322, 329, 330, 340, 360, 362, 375, 419, 427, 432, 434, 438, 446, 474, 504, 505, 514, 550, 574, 606], "highest_longitudinal_frequency_at_gamma_cm-1": 642, "frequencies_at_zone_boundary_cm-1": {"q = (0, 0, 1)": [-78, 28, 44, 76, 81, 90, 109, 111, 119, 138, 176, 176, 182, 195, 198, 214, 253, 258, 270, 279, 280, 321, 321, 337, 342, 348, 358, 372, 388, 407, 411, 431, 440, 443, 446, 489, 504, 527, 558, 564, 582, 626], "q = (1/2, 0, 1/2)": [-36, 55, 70, 82, 88, 102, 108, 112, 124, 125, 181, 184, 185, 209, 212, 217, 222, 224, 262, 279, 291, 294, 321, 328, 358, 359, 375, 384, 396, 402, 406, 427, 456, 458, 473, 481, 518, 519, 548, 553, 588, 610], "q = (0, 1/2, 1/2)": [44, 48, 71, 71, 92, 105, 111, 115, 116, 149, 152, 157, 170, 198, 232, 240, 252, 260, 264, 271, 296, 310, 319, 328, 343, 357, 367, 384, 402, 407, 418, 424, 430, 442, 484, 500, 505, 509, 518, 578, 605, 614], "q = (1/2, 1/2, 0)": [45, 45, 79, 79, 109, 109, 112, 112, 152, 152, 155, 155, 203, 203, 213, 213, 245, 245, 275, 275, 284, 284, 321, 321, 373, 373, 378, 378, 396, 396, 438, 438, 453, 453, 480, 480, 516, 516, 550, 550, 592, 592]}, "dispersion_cm-1": {"(ζ, 0, 0)": {"ζ = 0": [0, 0, 0, 85, 92, 99, 112, 114, 116, 129, 136, 146, 178, 195, 219, 237, 263, 266, 267, 268, 274, 313, 322, 329, 330, 360, 362, 375, 376, 419, 427, 432, 434, 438, 465, 504, 505, 514, 550, 574, 591, 606], "ζ = 1/2*": [23, 64, 68, 78, 87, 94, 108, 113, 120, 145, 149, 182, 186, 198, 210, 213, 236, 253, 259, 265, 281, 301, 320, 333, 355, 365, 377, 379, 397, 397, 414, 430, 457, 457, 465, 478, 505, 524, 557, 568, 590, 597], "ζ = 1": [-78, 28, 44, 76, 81, 90, 109, 111, 119, 138, 176, 176, 182, 195, 198, 214, 253, 258, 270, 279, 280, 321, 321, 337, 342, 348, 358, 372, 388, 407, 411, 431, 440, 443, 446, 489, 504, 527, 558, 564, 582, 626]}, "(0, ζ, 0)": {"ζ = 0": [0, 0, 0, 92, 99, 111, 114, 115, 116, 130, 136, 146, 178, 195, 235, 237, 255, 263, 266, 268, 298, 313, 322, 329, 330, 340, 360, 362, 375, 419, 432, 434, 438, 446, 474, 504, 505, 514, 550, 574, 574, 606], "ζ = 1/2*": [27, 40, 76, 80, 86, 109, 113, 124, 125, 127, 143, 159, 165, 205, 229, 238, 256, 261, 264, 271, 304, 310, 324, 326, 343, 359, 366, 368, 397, 412, 419, 423, 442, 442, 483, 487, 502, 518, 543, 573, 581, 620], "ζ = 1": [-78, 28, 44, 76, 81, 90, 109, 111, 119, 138, 176, 176, 182, 195, 198, 214, 253, 258, 270, 279, 280, 321, 321, 337, 342, 348, 358, 372, 388, 407, 411, 431, 440, 443, 446, 489, 504, 527, 558, 564, 582, 626]}, "(0, 0, ζ)": {"ζ = 0": [0, 0, 0, 85, 92, 99, 111, 114, 116, 129, 136, 148, 178, 195, 219, 237, 255, 263, 268, 270, 274, 313, 322, 330, 330, 340, 362, 375, 418, 427, 432, 434, 438, 446, 451, 474, 504, 505, 529, 574, 606, 642], "ζ = 1/2*": [-33, 40, 44, 69, 87, 89, 118, 118, 119, 120, 148, 159, 189, 190, 211, 234, 240, 259, 268, 275, 296, 314, 327, 332, 336, 344, 346, 374, 407, 415, 416, 428, 442, 445, 457, 486, 505, 513, 539, 575, 589, 634], "ζ = 1": [-78, 28, 44, 76, 81, 90, 109, 111, 119, 138, 176, 176, 182, 195, 198, 214, 253, 258, 270, 279, 280, 321, 321, 337, 342, 348, 358, 372, 388, 407, 411, 431, 440, 443, 446, 489, 504, 527, 558, 564, 582, 626]}}, "density_of_states": {"bin_width_cm-1": 40, "percent_of_modes": [2, 6, 10, 7, 6, 6, 9, 5, 8, 8, 9, 4, 7, 4, 4, 2], "percent_imaginary": 0.5}, "mean_frequency_cm-1": null, "zero_point_energy_meV_per_atom": null, "vibrational_entropy_J_per_K_mol_atoms": null, "isochoric_heat_capacity_J_per_K_mol_atoms": null}, "ground_state": {"method": "r²SCAN", "program": "our DFT code", "energy_above_hull_meV_per_atom": 119, "magnetic_order": "none"}, "notes_on_the_results": {"notes": ["There are imaginary modes at 2 of the 5 wavevectors that were calculated. The lowest calculated mode is 78i cm⁻¹ at the zone-boundary point q = (0, 0, 1). It has 42% of its kinetic energy on O, 34% on Sn and 24% on Ca. O moves furthest. So the crystal would distort at 0 K, unless zero-point motion prevents it. Heat can make such a structure stable, which harmonic phonons can't show.", "The sums over the modes don't count as values, since they need every mode to be real. With every imaginary mode, which is 0.5% of all, taken as a real one of the same size, the sums over the zone give a mean frequency of 301 cm⁻¹, a zero-point energy of 55.9 meV per atom, and at 298 K an entropy of 23.4 and a heat capacity of 20.4 J/(K·mol of atoms).", "The remaining notes are on the crystal's structure and ground state.", "Learned potentials relaxed some other structures of this formula and put them higher, and DFT didn't calculate them, so one may still be lower."]}, "run_times": {"this_property": ["Our DFT code, r²SCAN single point (14 atoms, 128 k-points): 20 s on 4 vCPUs (AMD EPYC).", "Our DFT code, r²SCAN single point, 64 runs: from 10 s (14 atoms, 128 k-points) to 37 s (28 atoms, 64 k-points) on 16 vCPUs (AMD EPYC), summing to 22 min.", "Our DFT code, r²SCAN DFPT permittivity and Born charges with their ground state (14 atoms, 72 k-points, further k-points of its own for the field's response): 4 s on one H100 GPU.", "phonopy, phonon spectrum and thermal properties from given force constants (14 atoms): 5 s on 4 vCPUs (AMD EPYC).", "phonopy, phonon density of states from given force constants (14 atoms): 3 s on 4 vCPUs (AMD EPYC).", "phonopy, phonon dispersion from given force constants (14 atoms): 2 s on 4 vCPUs (AMD EPYC).", "Together these used 5.9 vCPU-hours and 4 s of an H100."]}}